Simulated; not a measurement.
{"formula": "HfRh8", "space_group": "I4/mmm", "property": "plasma frequency and Fermi velocity", "method": {"name": "r²SCAN", "program": "The DFT code and BoltzTraP2 26.3.1", "known_error": "In our tests on 28 metals, its plasma frequencies missed the measured ones by 13% in the median and were mostly too high, most of all in the magnets Fe and FeSn, at 1.7 and 2.6 times the measured."}, "notes": ["BoltzTraP2 interpolated the bands from 2615 irreducible k-points. The sums over the Fermi surface are at 300 K, without spin–orbit coupling. The plasma frequency is Drude's, unscreened. All electrons are taken to have one mean free path λ, which isn't calculated. Correlations that make electrons heavier are left out."], "values": {"plasma_frequency_eV": 4.56, "rms_fermi_velocity_1e5_m_per_s": 3.3, "resistivity_times_mean_free_path_1e-16_ohm_m2": 8.94, "lowest_plasma_frequency_eV": 4.28, "highest_plasma_frequency_eV": 5.08, "resistivity_times_mean_free_path_along_best_axis_1e-16_ohm_m2": 7.43, "resistivity_times_mean_free_path_along_worst_axis_1e-16_ohm_m2": 9.95}, "structure": {"cell": {"a": 8.199, "c": 3.846}, "sites": [["Hf", "2a", 0, 0, 0], ["Rh", "8h", 0.3318, 0.3318, 0], ["Rh", "8i", 0.3356, 0, 0]], "relaxed_in": "r²SCAN", "starting_structure": "a calculated one from the Open Quantum Materials Database"}, "ground_state": {"method": "r²SCAN", "program": "dft", "energy_above_hull_meV_per_atom": 58, "magnetic_order": "none"}, "notes_on_the_results": {"notes": ["The plasma frequency is 4.28 eV in the ab plane and 5.08 along c, with a root mean square of 4.56. On their own k-mesh, these sums have 1.05 states per eV and atom at the Fermi level.", "The resistivity times λ is 9.95 × 10⁻¹⁶ Ω m² in the ab plane and 7.43 along c, with a harmonic mean of 8.94."]}, "run_times": {"this_property": ["r²SCAN single point with band energies, 2 runs (9 atoms, 320 k-points): 29 s (bands at 78 k-points) and 39 s (bands at 159 k-points) on 4 vCPUs (Intel Xeon).", "r²SCAN single point with band energies, 10 runs (9 atoms, 320 k-points): from 9 s (bands at 383 k-points) to 28 s (bands at 871 k-points) on 16 vCPUs, summing to 2.5 min.", "BoltzTraP2, band interpolation and Boltzmann transport, 5 runs (9 atoms, 16 bands): from 5 s (159 irreducible k-points) to 74 s (2,615 irreducible k-points) on 4 vCPUs (AMD EPYC), summing to 1.8 min.", "Together these used 52 vCPU-minutes."]}}